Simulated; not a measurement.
{"formula": "Ag2CdSiTe3Se", "space_group": "Cm", "property": "second-order optical susceptibility", "method": {"name": "r²SCAN perturbation theory to third order, for the electrons at low frequency with the ions held, on the structure from r²SCAN+rVV10", "program": "The DFT code, with our own scripts for the figures over directions", "known_error": "The error of these figures isn't known, since our tests against measurement counted no such run."}, "notes": ["The response has local fields but no excitons, and keeps r²SCAN's own gap, which is about 0.7 eV on its k-mesh, though a mesh can miss the band edges.", "The values leave out spin–orbit coupling.", "The remaining notes are on the crystal's structure and ground state.", "r²SCAN+rVV10 puts Cu's and Ag's filled d levels too high, so such a compound's gap is typically 0.6 to 1.1 eV too narrow, and can close.", "With spin–orbit coupling a gap in r²SCAN+rVV10 is usually too narrow, so it needn't be nearer the real one than the gap without."], "caution": "Some of these results are doubtful; see the notes after them.", "structure": {"cell": {"a": 8.649, "b": 8.768, "c": 7.509, "beta": 124.24}, "sites": [["Ag", "4b", 0, 0.2339, 0], ["Cd", "2a", 0.508, 0, 0.4807], ["Si", "2a", 0.0165, 0, 0.4788], ["Te", "2a", 0.6615, 0, 0.2288], ["Te", "4b", 0.1205, 0.2275, 0.7269], ["Se", "2a", 0.1258, 0, 0.262]], "relaxed_in": "r²SCAN+rVV10", "starting_structure": "a calculated one from the Open Quantum Materials Database"}, "values": {"powder_d_pm_per_V": null, "largest_d_with_pump_and_harmonic_polarised_alike_pm_per_V": null}, "ground_state": {"method": "r²SCAN+rVV10", "program": "dft", "energy_above_hull_meV_per_atom": 41, "magnetic_order": "none"}, "notes_on_the_results": {"notes": ["This run failed a check, so its figures are only in these notes, as calculated, and aren't given as values. In r²SCAN+rVV10 the least direct gap is only 0.69 eV, under our limit of 0.7 eV, below which a response of third order depends strongly on the gap, and may not be converged.", "d = χ⁽²⁾/2 in pm/V, with x along a, y along b and z normal to both: d₃₂ = +111, d₁₁ = −101, d₃₁ = −76.1, d₁₃ = −56.7, d₃₃ = +8.89, d₁₂ = −6.88, and symmetry gives the rest.", "Kurtz and Perry's root mean square over orientations, as for a powder, is 103 pm/V. With the pump and its harmonic polarised alike, d reaches 188 pm/V, at θ = 57° from z and φ = 0° from x.", "The electrons' refractive index at low frequency is 2.902 for light polarised at θ = 69° from z and φ = 180° from x; 2.987 along b; 3.014 at θ = 21° from z and φ = 0° from x (x lies along a, and z is normal to a and b). Miller's ratio, the powder's d over the cube of the mean susceptibility of 7.81, is 0.216 pm/V. The run bounds its own numerical error at 0.13 pm/V in an entry of d."]}, "run_times": {"this_property": ["r²SCAN DFPT Raman tensors and χ⁽²⁾ with their ground state (8 atoms, 48 k-points, 294-point k-mesh for the density and further k-points of its own for the field's response): 25 min on 16 vCPUs (AMD EPYC)."]}}